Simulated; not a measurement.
{"formula": "Rh2Ge", "space_group": "Fm-3m", "property": "optical response and colour of a metal", "method": {"name": "r²SCAN", "program": "dft", "known_error": "In our tests on 21 metals, its reflectance near 633 nm missed the measured one by 4 percentage points in the median, but by 19 to 28 in copper, TiN and AuAl₂, and in an earlier test by 38 in VN."}, "notes": ["The spectrum is that of independent particles, without local fields or spin–orbit coupling. The free electrons' damping isn't calculated, but taken as 0.1 eV. The transitions between bands are smeared by 0.1 eV, and their lifetimes, which would smooth peaks and dips, are left out.", "A reflectance is a flat surface's at normal incidence, and the colour is that of its mirror reflection in daylight. They and ε are means over polarisations. The film is free-standing and has that mean ε, and the sunlight is AM1.5G. The sphere is far smaller than the wavelength, and a value for a range is a mean over photon energy. The dip is the lowest clear local minimum from 390 to 750 nm, and its place is only rough.", "The lowest plasmon is taken as the first energy at which ε₁ rises through zero with an ε₂ under 2, or under 5 if that zero is sharp. The strongest peak of energy loss can lie far higher. Over 8 eV ε₁ often grazes zero, so the plasmon can be many eV wide, and another zero could have counted. Its energy hasn't been tested against measurement."], "values": {"unscreened_plasma_energy_of_free_electrons_eV": 7.43, "lowest_plasmon_eV": 17.36, "interband_onset_eV": null, "reflectance_percent": {"450 nm": 43, "550 nm": 46, "633 nm": 62, "650 nm": 63}, "permittivity_at_633_nm": {"ε1": -7.3, "ε2": 9.9}, "dip_in_reflectance": {"wavelength_nm": 410, "reflectance_percent": 31}, "interband_ε2": {"0.5 eV": 28, "0.75 eV": 17, "1 eV": 14, "1.25 eV": 12, "1.5 eV": 12, "2 eV": 8.7, "3 eV": 6.6, "5 eV": 8.8}, "plasmonic_quality_−ε1/ε2_at_633_nm": 0.74, "colour_CIELAB": {"L*": 76, "a*": 4, "b*": 7, "C*": 8}, "sunlight_absorbed_by_an_opaque_piece_percent": 34, "daylight_through_a_10_nm_film_percent": 39, "absorption_of_a_small_sphere_in_water_um2_per_um3": {"400 to 700 nm": 26, "700 to 1350 nm": 5.1}, "mean_interband_ε2_from_800_to_2500_nm": 15}, "structure": {"cell": {"a": 5.702}, "sites": [["Rh", "8c", 0.25, 0.25, 0.25], ["Ge", "4a", 0, 0, 0]], "relaxed_in": "r²SCAN", "starting_structure": "a calculated one from the Alexandria database"}, "ground_state": {"method": "r²SCAN", "program": "dft", "energy_above_hull_meV_per_atom": 60, "magnetic_order": "none"}, "notes_on_the_results": {"notes": ["The mean ε₁ first rises through zero at 2.87 eV, but with an ε₂ of 6.5 that is too damped to count as a plasmon. The lowest zero that is sharp, or has little loss, is the plasmon at 17.36 eV.", "Up to 8 eV, the mean ε₂ of the transitions between bands has local peaks of 27 at 0.4 eV, 12 at 2.4 eV and 13 at 4.0 eV. It is already over 1 at 0.3 eV, the lowest energy that is looked at, so no onset is given. A clear window, in which it stays under 1 just above the plasmon, is looked for only where the plasmon lies under 5 eV.", "Between 0.5 and 5 eV, a small sphere of it in water absorbs with its most prominent peak at 2.76 eV, where its cross-section for each volume is 40 μm² per μm³ and ε is −1.7 + 6.9i. By 5 eV that cross-section has risen further, to 59. The sphere's plasmon needs ε₁ near −3.5 and a small ε₂.", "The remaining notes are on the crystal's structure and ground state.", "The crystal lies 60 meV per atom above another structure of this formula, a measured one (COD 9009208) in space group Pnma."]}, "run_times": {"this_property": ["r²SCAN single point with independent-particle optics (3 atoms, 11×11×11 k-mesh, 50 bands, k·p interpolation between the k-points): 38 s on 4 vCPUs (Intel Xeon)."]}}